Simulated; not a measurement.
{"formula": "EuIn2", "space_group": "P6_3/mmc", "property": "Bader charges", "method": {"name": "r²SCAN, with Bader's analysis of the density", "program": "our DFT code", "known_error": "In our tests on over 100 crystals, our DFT code's and VASP's mean charges of an element differed by 0.01 e in the median, and by about 0.3 e at most, in perchlorates, where our DFT code's match a calculation with all the electrons."}, "notes": ["A Bader charge is not an oxidation state: in a salt it's usually smaller, and in an alloy it also counts how the atoms share the space.", "Our own script averages the atoms' charges, and gives any maximum of the density on a bond between two like atoms of a non-metal or metalloid to those atoms.", "Electrons between the atoms, as in an electride, count as an atom's unless the density has a maximum there.", "The remaining notes are on the crystal's structure and ground state.", "r²SCAN puts Eu's filled 4f levels too high, which narrows the gap of a compound of divalent Eu or closes it, and its volume can be 5% too small.", "r²SCAN can choose the wrong magnetic order in a metal."], "caution": "The crystal's structure or ground state is in some doubt; see the notes after the results.", "structure": {"cell": {"a": 4.989, "c": 7.838}, "sites": [["Eu", "2b", 0, 0, 0.25], ["In", "4f", "1/3", "2/3", 0.0453]], "relaxed_in": "r²SCAN", "starting_structure": "a measured one from the Crystallography Open Database"}, "values": {"mean_charges_e": {"Eu": 1.2, "In": -0.6}, "mean_basin_volumes_Å3": {"Eu": 22.4, "In": 31.0}}, "ground_state": {"method": "r²SCAN", "program": "our DFT code", "energy_above_hull_meV_per_atom": 0, "magnetic_order": "ferromagnetic"}, "notes_on_the_results": {"notes": ["The remaining notes are on the crystal's structure and ground state.", "Learned potentials relaxed some other structures of this formula and put them higher, and DFT didn't calculate them, so one may still be lower."]}, "run_times": {"this_property": ["Our DFT code, r²SCAN single point with Bader charges (6 atoms, 800 k-points, spin-polarised): 73 s on 4 vCPUs (AMD EPYC)."]}}